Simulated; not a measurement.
{"formula": "C12H20Cl2N2OPt", "space_group": "P-1", "property": "relaxed structure and formation energy", "method": {"name": "r²SCAN+rVV10", "program": "dft", "known_error": "On molecular and organic crystals with hydrogen in our tests, none with a Hubbard U, it put 14 formation energies 0.1 eV per atom below their measured enthalpies, and made volumes 5% too small, on average. Its competing phases and elements may have used any of our builds. Put on one zero, their energies agreed within 0.13 meV per atom in nine of ten, but about one magnetic run in fifty ended in another state."}, "notes": ["The values with spin–orbit coupling rest on a further run, with no atom moved. All the others leave it out.", "The hull is built from a list of measured and predicted phases of these elements, in the same method. Most of those were relaxed by a learned potential and then loosely by DFT, which in a few left the potential's cell as it was.", "In our tests the cohesive energies of 22 transition metals missed by 0.4 eV per atom on average, and a compound carries its elements' errors in proportion.", "The formation energy leaves out zero-point energy, which matters with so much hydrogen, and in our tests those of compounds rich in N–H bonds lay 0.06 to 0.19 eV per atom below their measured enthalpies.", "The cohesive energy is relative to free atoms, and not to free molecules.", "An organic compound can lie far above the hull and still keep, since its bonds change only over high barriers.", "The groups are judged by their atoms' distances, and leave out bonds to metals.", "A label such as N1 counts that element's sites, in the structure's order.", "The formation energy is relative to N₂ molecules, H₂ molecules, fcc Pt, graphite, O₂ molecules and Cl₂ molecules.", "Our list of phases has no other structure of this formula, so none was compared.", "In a crystal of molecules, the gap in r²SCAN+rVV10 was typically 35 to 45% narrower than by G₀W₀ in our tests.", "With spin–orbit coupling a gap in r²SCAN+rVV10 is usually too narrow, so it needn't be nearer the real one than the gap without."], "values": {"formation_energy_eV_per_atom": -0.229, "energy_above_hull_meV_per_atom": 163, "cohesive_energy_eV_per_atom": 4.45, "band_gap_eV": 3.13, "gap_is_direct": true, "least_direct_gap_eV": 3.13, "density_g_per_cm3": 2.25, "volume_Å3_per_atom": 9.21, "magnetic_order": "none", "formation_energy_with_spin_orbit_eV_per_atom": -0.227, "band_gap_with_spin_orbit_eV": 2.92, "least_direct_gap_with_spin_orbit_eV": 2.92, "covalent_groups_of_non_metals_per_formula_unit": {"C5H11N": 1, "C7H9NO": 1}, "dimensions_of_bonding": 0, "is_polar": false, "nearest_neighbours_Å": {"N–H": 1.02, "H–C": 1.08, "C–O": 1.36, "C–C": 1.39, "N–Pt": 2.06, "Pt–Cl": 2.31}, "neighbours": {"N1": "1 H at 1.03 Å, 2 C at 1.49 and 1.50 Å (C–N–C 111°) and 1 Pt at 2.07 Å", "N2": "2 H at 1.02 and 1.03 Å (106° apart), 1 C at 1.45 Å and 1 Pt at 2.06 Å (C–N–Pt 111°)", "H1, H2, H3, H4, H5, H6, H7, H8, H9, H11, H12, H13, H15, H17, H18, H19 and H20": "1 C at 1.08 to 1.10 Å", "H10": "1 N at 1.02 Å, with 1 Cl to the side at 2.66 Å (N–H···Cl 103°)", "H14": "1 N at 1.03 Å, facing 1 Cl at 2.38 Å (N–H···Cl 155°)", "H16": "1 N at 1.03 Å, facing 1 Cl at 2.63 Å (N–H···Cl 119°)", "Pt": "2 N at 2.06 and 2.07 Å (91° apart) and 2 Cl at 2.31 Å [PtN₂Cl₂ square]", "C1": "3 H (2 at 1.09 and 1 at 1.10 Å) and 1 O at 1.42 Å", "C2 and C3": "2 H at 1.09 Å (108 to 109° apart), 1 N at 1.49 to 1.50 Å and 1 C at 1.52 Å (N–C–C 112°)", "C4, C7 and C9": "2 H at 1.09 to 1.10 Å (107° apart) and 2 C at 1.52 Å (C–C–C 110 to 111°)", "C5, C10, C11 and C12": "1 H at 1.08 Å and 2 C at 1.39 to 1.40 Å (C–C–C 119 to 121°)", "C6": "1 O at 1.36 Å and 2 C at 1.40 Å", "C8": "2 C at 1.39 Å and 1 N at 1.45 Å", "O": "2 C at 1.36 and 1.42 Å (117° apart)", "Cl1 and Cl2": "1 Pt at 2.31 Å"}, "shortest_distances_of_other_pairs_Å": {"Pt–Pt": 3.96}, "lowest_mixture_of_other_formulas": [{"formula": "CH4", "space_group": "I-43m", "share_of_atoms": 0.329, "formation_energy_eV_per_atom": -0.258, "structure_is_from": "the Materials Project"}, {"formula": "NH4Cl", "space_group": "P-43m", "share_of_atoms": 0.316, "formation_energy_eV_per_atom": -0.706, "structure_is_from": "the Materials Project"}, {"formula": "C", "share_of_atoms": 0.25}, {"formula": "H2O", "space_group": "R-3", "share_of_atoms": 0.079, "formation_energy_eV_per_atom": -1.067, "structure_is_from": "the Materials Project"}, {"formula": "Pt", "share_of_atoms": 0.026}], "energy_above_that_mixture_meV_per_atom": 163}, "structure": {"cell": {"a": 6.347, "b": 9.827, "c": 12.466, "alpha": 107.55, "beta": 91.68, "gamma": 107.69}, "sites": [["N", "2i", 0.2072, 0.1517, 0.2827], ["N", "2i", 0.2775, 0.2107, 0.0669], ["H", "2i", 0.0264, 0.4582, 0.2515], ["H", "2i", 0.0351, -0.0006, 0.6621], ["H", "2i", 0.0728, 0.2818, 0.408], ["H", "2i", 0.1096, 0.511, 0.6246], ["H", "2i", 0.12, 0.9167, 0.2381], ["H", "2i", 0.1605, 0.6164, 0.3746], ["H", "2i", 0.1356, 0.4249, 0.0345], ["H", "2i", 0.1588, 0.1516, 0.5477], ["H", "2i", 0.2155, 0.9133, 0.4335], ["H", "2i", 0.2128, 0.1797, 0.9836], ["H", "2i", 0.2978, 0.3863, 0.3535], ["H", "2i", 0.298, 0.2001, 0.7691], ["H", "2i", 0.3366, 0.7018, 0.1119], ["H", "2i", 0.361, 0.1579, 0.2569], ["H", "2i", 0.33, 0.6561, 0.8046], ["H", "2i", 0.383, 0.1499, 0.068], ["H", "2i", 0.4111, 0.3989, 0.5517], ["H", "2i", 0.4485, 0.0158, 0.3847], ["H", "2i", 0.4345, 0.1628, 0.5828], ["H", "2i", 0.4352, 0.688, 0.5464], ["Pt", "2i", 0.0039, 0.1493, 0.1487], ["C", "2i", -0.0003, 0.4552, 0.676], ["C", "2i", 0.1317, 0.011, 0.3143], ["C", "2i", 0.2382, 0.2888, 0.3827], ["C", "2i", 0.2868, 0.0166, 0.4121], ["C", "2i", 0.296, 0.4694, 0.0871], ["C", "2i", 0.2915, 0.4204, 0.7771], ["C", "2i", 0.3176, 0.1566, 0.5142], ["C", "2i", 0.3932, 0.3716, 0.1117], ["C", "2i", 0.3981, 0.2983, 0.48], ["C", "2i", 0.4089, 0.6237, 0.1311], ["C", "2i", 0.3856, 0.3205, 0.8022], ["C", "2i", 0.4026, 0.576, 0.8197], ["O", "2i", 0.0898, 0.3572, 0.7111], ["Cl", "2i", 0.216, 0.8536, 0.0036], ["Cl", "2i", 0.305, 0.906, 0.7589]], "relaxed_in": "r²SCAN+rVV10", "before_relaxation": {"source": "a measured one from the Crystallography Open Database", "space_group": "P-1", "cell": {"a": 6.38, "b": 9.938, "c": 12.79, "alpha": 108.73, "beta": 91.46, "gamma": 106.89}, "sites": [["N", "2i", 0.205, 0.1483, 0.2753], ["N", "2i", 0.2772, 0.2113, 0.0665], ["H", "2i", 0.0191, 0.4775, 0.2577], ["H", "2i", 0.0244, 0.0046, 0.6741], ["H", "2i", 0.0972, 0.2872, 0.4031], ["H", "2i", 0.1128, 0.5067, 0.6365], ["H", "2i", 0.1149, 0.9193, 0.2362], ["H", "2i", 0.1284, 0.6082, 0.3739], ["H", "2i", 0.1574, 0.4301, 0.0394], ["H", "2i", 0.1748, 0.1431, 0.532], ["H", "2i", 0.2159, 0.9174, 0.4167], ["H", "2i", 0.2325, 0.1831, 0.9915], ["H", "2i", 0.3038, 0.3755, 0.3566], ["H", "2i", 0.3316, 0.2173, 0.7684], ["H", "2i", 0.3347, 0.6872, 0.1147], ["H", "2i", 0.3426, 0.1523, 0.2516], ["H", "2i", 0.3464, 0.642, 0.8028], ["H", "2i", 0.3739, 0.1615, 0.0751], ["H", "2i", 0.4083, 0.3765, 0.5366], ["H", "2i", 0.4238, 0.0059, 0.371], ["H", "2i", 0.4254, 0.149, 0.557], ["H", "2i", 0.4549, 0.7023, 0.5532], ["Pt", "2i", 0.0059, 0.1505, 0.1456], ["C", "2i", 0.0104, 0.4515, 0.6755], ["C", "2i", 0.1253, 0.0066, 0.3033], ["C", "2i", 0.2411, 0.2849, 0.3767], ["C", "2i", 0.2796, 0.0082, 0.397], ["C", "2i", 0.2942, 0.4683, 0.0865], ["C", "2i", 0.3051, 0.4211, 0.7751], ["C", "2i", 0.3153, 0.1469, 0.5], ["C", "2i", 0.3902, 0.372, 0.111], ["C", "2i", 0.3962, 0.288, 0.4701], ["C", "2i", 0.3995, 0.6205, 0.1315], ["C", "2i", 0.402, 0.3225, 0.7993], ["C", "2i", 0.4098, 0.5746, 0.8195], ["O", "2i", 0.1067, 0.3545, 0.7071], ["Cl", "2i", 0.2115, 0.8497, 0.0018], ["Cl", "2i", 0.3006, 0.9029, 0.7655]]}}, "measured": ["Measured at 100 K: a = 6.380 Å, b = 9.938 Å, c = 12.790 Å, α = 108.73°, β = 91.46° and γ = 106.89° (Acta Crystallographica C, 2014; COD 2019480). The relaxed volume is 3.9% smaller. In the measured cell, the relaxed fractional coordinates put every atom but H within 0.19 Å of its measured place, and every H within 0.31 Å. A measured place of H is often rough, above all where it was found with X-rays, which hardly see H and put it too near the atom that it is bonded to."], "notes_on_the_results": {"notes": ["DFT reaches this structure both by itself and after a learned potential has taken the relaxation's first steps. No distortion of lower symmetry was looked for, except any that an order of spins or orbitals brings, so the crystal may be unstable against one.", "The strongest bonds, judged by their lengths, form separate PtC₁₂ON₂H₂₀Cl₂ groups, and the shortest contact between those is H–H at 2.18 Å. Between atoms other than H it is N–Cl at 3.25 Å.", "No moments survive from a start with parallel spins.", "The band gap is direct, at the zone-boundary point k = (0.5, −0.5, 0.5). The valence bands are as high at the zone-boundary point k = (0.5, −0.5, 0), to within 0.01 eV. Here k is in the reciprocal axes of the conventional cell."]}, "run_times": {"relaxation_and_ground_state": ["The learned potential PET-MAD, first guess at the structure, which DFT may not use (76 atoms): 32 s on 4 vCPUs (Intel Xeon).", "r²SCAN+rVV10 single point, 3 runs (76 atoms): from 6 s (12 k-points) to 37 s (18 k-points, spin-polarised) on 16 vCPUs, summing to 62 s.", "r²SCAN+rVV10 relaxation, 4 runs (76 atoms): from 15 s (18 k-points, 2 steps) to 40 s (72 k-points, 2 steps) on 16 vCPUs, summing to 2.1 min.", "r²SCAN+rVV10 single point with band energies, 3 runs (76 atoms, 18 k-points): from 23 s (bands at 60 k-points) to 44 s (bands at 111 k-points) on 16 vCPUs, summing to 1.8 min.", "r²SCAN+rVV10+SOC single point with band energies, 2 runs (76 atoms, 12 k-points): 25 s (with a search for the band edges over many further k-points) and 49 s (bands at 12 k-points) on 16 vCPUs.", "Together these used 1.7 vCPU-hours."]}}